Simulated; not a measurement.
{"formula": "NaSi", "space_group": "C2/c", "property": "point defect", "of": {"defect": "N on Si's site", "site": ["Si", "8f", 0.0644, 0.1973, 0.6912]}, "method": {"name": "DD-RSH-CAM supercell at one k-point, with the atoms held where r²SCAN left them after a search in PBEsol, and corrected for its size", "program": "VASP 6.6.1, with our DFT code for the band gap and the permittivities, and pydefect 0.10.1 for the correction", "known_error": "Seventeen donors' levels were 0.19 eV from measured ones on average, but the six deeper than 0.1 eV were 0.4 off and the worst 1.7."}, "notes": ["Charges from +1 to −1 were calculated, in a supercell of 48 atoms whose images lie 11.1 Å apart. There, at one mean-value k-point, away from Γ, VASP relaxed twelve defect structures with PBEsol, and then, with r²SCAN, the best at each charge that the defect held. A relaxation stops, often at its first step in the second functional, once it is predicted to gain under 4 meV more in the first or 8 meV in the second, and that gain is counted. One that runs out of steps may have up to 50 meV left. The size correction (after Kumagai and Oba) uses a static permittivity of 12.3 to 16.2 by axis. Of two sites it is on the one that is lowest at a charge of +1, by 0.19 eV in PBEsol. Its other charges were started only there, and on another site its levels may differ.", "Only the nearest neighbours are listed, so longer bonds may be left out.", "The remaining notes are on the crystal's structure and ground state.", "The gap in r²SCAN is typically 20 to 30% too narrow, by our tests."], "caution": "Some of these results are doubtful; see the notes after them.", "values": {"host_band_gap_eV": 1.85, "stable_charges": [1, -1], "further_charges_may_be_stable": true, "transition_levels": [{"charges": "+1/-1", "above_valence_band_eV": 1.37, "below_conduction_band_eV": 0.47}]}, "structure": {"cell": {"a": 12.096, "b": 6.43, "c": 11.062, "beta": 118.26}, "sites": [["Na", "8f", 0.1348, 0.0907, 0.4563], ["Na", "8f", 0.1455, 0.3358, 0.1439], ["Si", "8f", 0.0644, 0.1973, 0.6912], ["Si", "8f", 0.0951, 0.4557, 0.8583]], "relaxed_in": "r²SCAN", "starting_structure": "a measured one from the Crystallography Open Database"}, "ground_state": {"method": "r²SCAN", "program": "our DFT code", "energy_above_hull_meV_per_atom": 0, "magnetic_order": "none"}, "notes_on_the_results": {"notes": ["VASP then ran DD-RSH-CAM on three of the defect's structures and on the perfect cell, with the atoms held. Those are the states that were stable in r²SCAN or might become so, and the hybrid hasn't tested any other charge. The valence-band top is the perfect cell's highest level, moved by r²SCAN's step from its k-point to the true top, and the gap of 1.8 eV is DD-RSH-CAM's by our DFT code. DD-RSH-CAM's share of exact exchange falls from 100% at short range to 13% at long range, which is the inverse of the crystal's electronic permittivity, and is half way between at 0.4 Å.", "As the Fermi level rises through the gap, the defect's charge goes from +1 to −1. (+1/−1) lies 1.37 eV above the valence-band top and 0.47 eV below the conduction-band bottom. It takes more than one electron at once, but there the charge 0 lies 0.09 eV higher, so near that a negative U isn't shown.", "Counting from the valence-band top, the study from r²SCAN's energies, in HSE06's gap of 1.7 eV, has (+1/−1) at 1.21 eV. That puts (+1/−1) 0.47 eV below HSE06's conduction-band bottom.", "At a charge of +1, it has 3 Si at 1.89 Å and 1 Na at 2.35 Å, where Si had 3 Si at 2.38 to 2.46 Å and 1 Na at 2.86 Å, and lies 0.9 Å off the site. At a charge of −1, it has 2 Si at 1.83 to 1.89 Å and 1 Na at 2.97 Å, where Si had 3 Si at 2.38 to 2.46 Å and 1 Na at 2.86 Å (of which 1 Si is now 3.12 Å away), and lies 0.7 Å off the site, and 2 Na atoms have moved 0.6 to 0.8 Å towards the defect's site.", "At a charge of 0, DD-RSH-CAM leaves a force of 0.8 eV/Å, net of any in the perfect cell, on an atom of a localised state that misses being stable by 0.09 eV, so that state might gain up to some tenths of an eV by relaxing.", "At a charge of −1 at least one starting structure didn't settle, or rearranged the whole cell, and is left out."]}, "run_times": {"this_property": ["Our DFT code, r²SCAN DFPT permittivity and Born charges with their ground state (16 atoms, 48 k-points, further k-points of its own for the field's response): 62 s on 16 vCPUs (AMD EPYC).", "Our DFT code, RPA@r²SCAN dielectric matrix at one q-point with its ground state (16 atoms, 3 k-points, 1,580 empty bands, 150 eV screening cutoff): 26 s on 16 vCPUs (AMD EPYC).", "Our DFT code, DD-RSH-CAM single point (16 atoms, 60 k-points): 91 s on 32 vCPUs (Intel Xeon).", "Our DFT code, DD-RSH-CAM's screened stand-in single point with band energies (16 atoms, 60 k-points, bands at 4 k-points): 3.2 min on 32 vCPUs (Intel Xeon).", "Our DFT code, r²SCAN single point (16 atoms, 24 k-points): 5 s on 4 vCPUs (AMD EPYC).", "Our DFT code, HSE06 single point with band energies (16 atoms, 60 k-points, bands at 4 k-points): 2.6 min on 32 vCPUs (Intel Xeon).", "Our DFT code, r²SCAN single point with band energies (16 atoms, 60 k-points, bands at 4 k-points): 8 s on 4 vCPUs (AMD EPYC 9R45).", "Our DFT code, r²SCAN DFPT Γ-point phonons, permittivity and Born charges with their ground state (16 atoms, 48 k-points, further k-points of its own for the field's response): 78 s on 16 vCPUs (AMD EPYC).", "pydefect, finite-size charge corrections, 13 runs: 2 to 3 s each on 4 vCPUs, summing to 30 s.", "Its runs, timed or not, include those on the perfect crystal, and the semilocal search for the defect's structures."]}}